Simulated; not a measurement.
{"formula": "Ag3VSe3S", "space_group": "R3m", "property": "second-order optical susceptibility", "method": {"name": "r²SCAN perturbation theory to third order, for the electrons at low frequency with the ions held, on the structure from r²SCAN+rVV10", "program": "The DFT code, with our own scripts for the figures over directions", "known_error": "In our tests on CdTe, ZnGeP₂, GaAs and ZnO, whose gaps in r²SCAN are under 1.5 eV, the largest entries were 1.2, 1.2, 1.35 and 3.2 times those measured with infrared light (ZnO's by Zu et al., arXiv:2304.14532), and a smaller entry was far rougher."}, "notes": ["The response has local fields but no excitons, and keeps r²SCAN's own gap, which is about 0.8 eV on its k-mesh, though a mesh can miss the band edges.", "d is half of χ⁽²⁾, in Voigt's notation with x along a and z along c. Symmetry, and Kleinman's at low frequency, gives the entries that aren't listed, and all change sign in the inverted crystal.", "A powder's d is Kurtz and Perry's root mean square over orientations, which ignores phase matching. The largest d is a size, without its sign.", "A direction in square brackets is a lattice vector's.", "The remaining notes are on the crystal's structure and ground state.", "r²SCAN+rVV10 puts Cu's and Ag's filled d levels too high, so such a compound's gap is typically 0.6 to 1.1 eV too narrow, and can close."], "structure": {"cell": {"a": 8.378, "c": 10.852}, "sites": [["Ag", "9b", 0.1674, 0.8326, 0], ["V", "3a", 0, 0, 0.1655], ["Se", "9b", 0.1562, 0.8438, 0.2374], ["S", "3a", 0, 0, 0.9614]], "relaxed_in": "r²SCAN+rVV10", "starting_structure": "a calculated one from the Open Quantum Materials Database"}, "values": {"powder_d_pm_per_V": 9.05, "largest_d_with_pump_and_harmonic_polarised_alike_pm_per_V": 11.6, "light_polarised_for_that_d": "along [1 −1 2]", "d_pm_per_V": {"d33": -11.1, "d31": -6.55, "d22": -0.88}, "refractive_indices_for_light_polarised": {"across c": 2.45, "along c": 2.503}, "miller_ratio_pm_per_V": 0.069}, "ground_state": {"method": "r²SCAN+rVV10", "program": "dft", "energy_above_hull_meV_per_atom": 92, "magnetic_order": "none"}, "notes_on_the_results": {"notes": ["Miller's ratio is the powder's d over the cube of the mean linear susceptibility. The run bounds its own numerical error at 0.02 pm/V in an entry of d."]}, "run_times": {"this_property": ["r²SCAN DFPT Raman tensors and χ⁽²⁾ with their ground state (8 atoms, 4×4×4 k-mesh, 5×5×5 k-mesh for the density and further k-points of its own for the field's response): 70 s on 16 vCPUs (AMD EPYC)."]}}